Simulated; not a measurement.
{"title": "Diffusion of N through Ru₂Al₃, as an interstitial", "series": ["Light impurities in Ru₂Al₃, between the sites", "N in intermetallic compounds, between the sites"], "method": "Plane-wave PAW DFT in VASP 6.6.1, in a neutral periodic cell of the ideal crystal, of fixed size, with no spin–orbit coupling. The supercells have no spin, though PBEsol tested the guest's main structures for a moment. The learned potentials PET-MAD-S 1.6 and PET-OMat-S 1.0 proposed structures and shaped the optimiser's steps, and give none of the values. r²SCAN relaxed them with quicker settings: a coarse 2×2×2 k-mesh, a smearing of 0.2 eV, a cutoff of 400 eV, and softer PAW datasets, some with fewer semicore shells. Those also gave the guest's force constants, by central differences with the host held still. Its final energies are single points at 500 eV, with the recommended or harder datasets, on a 5×5×5 mesh in the coarse mesh's density (Harris's energy), extrapolated from a smearing of 0.1 eV to none. For those each structure was given any symmetry that it had within 0.1 Å, and stretched to those datasets' lattice, which was relaxed at 800 eV. r²SCAN+rVV10, PBEsol and RPBE gave single points at those structures on the coarse mesh, stretched to each one's own lattice (for r²SCAN+rVV10 only to first order, by the pressure), and take r²SCAN's correction for the mesh and its force constants. Each relaxed its own gases and elements.", "search": "Between them the potentials found 16 forms and tried 95 paths. r²SCAN's runs on those that could matter numbered 14 for single points, 1 for relaxations and 3 for searches for saddles. Each new saddle that converged was followed down to its ends. Twenty random cases were searched again, harder and from another seed but with the same potentials. They gave no path that was over 0.02 eV (1%) lower. The guest may push out a host atom that stays near, but the crystal has no other defect. In a real film, grain boundaries are often much faster than the lattice.", "definitions": "A migration barrier is the highest saddle of the lowest path found on which the guest can travel without end in those directions, over its lowest form. Directions are on the conventional cell's three axes. The diffusivity is a lone interstitial's, from harmonic transition-state theory for each hop found, summed over the crystal's network of them. It counts only the guest's own vibrations, and leaves out the host's, tunnelling, recrossing, expansion, melting and changes of phase. The theory fails where a barrier is under a few kT, and an error of 0.1 eV is 0.75 decades at 400 °C. The activation energy and D₀ are those of the tangent to ln D against 1/kT. The permeability is the interstitials' steady flux times a film's thickness, with 1 bar of each named gas on one side and no guest on the other. It assumes a dilute solution, surfaces in equilibrium with the gases, and that no compound of the guest forms, so under a reactive gas it's only a coefficient, to be scaled down to the guest's real activity. A relaxation volume is the defect's swelling of the crystal at a fixed shape: the rise in the cell's pressure times its volume, over the bulk modulus for an even scaling of the perfect crystal. A free crystal's can differ much where the crystal is anisotropic or its atoms shift under pressure, and a small one even in sign. The strain energy is roughly what the even swelling would release, and hasn't been taken off.", "known_errors": "The main method was set against measurements of B, C, N or O in compounds: 1 of its activation energies was off by 8% (0.17 eV too high). That had too few cases for a verdict. Any other quantity here is unchecked. In tests, a still finer mesh moved barriers by up to 0.04 eV (3%) in eight cases, harder datasets at 600 eV by up to 0.01 eV (1%) in six, and a self-consistent density by as much in five. The fine mesh's own correction can be 0.2 eV (about 10%), so the path that the coarse one chose may not be quite the lowest. The cell's size wasn't tested. Relaxation volumes come from the coarse mesh, and were up to 12% off for five interstitials, and probably about 20% for copper's vacancy, though one doubtful test gave 50%. A hop that seemed to lie well under the highest had only one single point, which can miss its top.", "host": {"name": "Ru₂Al₃", "structure": "Os₂Al₃ type", "space_group": "I4/mmm (139)", "r²SCAN lattice constants, Å": [3.077, 3.077, 14.277], "r²SCAN bulk modulus, under a uniform stretch with no relaxation, GPa": 199, "supercell": "125 sites, about 13 Å or more from their images", "formation energy, eV per atom": {"r²SCAN": -0.78, "r²SCAN+rVV10": -0.76, "PBEsol": -0.67, "RPBE": -0.68}, "r²SCAN mean Bader charges, e": {"Ru": -2.85, "Al": 1.9}}, "traps": "In r²SCAN, the Al vacancy binds this guest by 0.69 eV. In r²SCAN, the Ru vacancy binds this guest by 1.11 eV. Such traps lower the effective diffusivity, but not the steady permeation by interstitials.", "values": {"migration barrier within the (0 0 1) plane, eV": {"static": {"r²SCAN": 1.38, "r²SCAN+rVV10": 1.42, "PBEsol": 1.24, "RPBE": 1.07}, "with zero-point energies": {"r²SCAN": 1.35, "r²SCAN+rVV10": 1.39, "PBEsol": 1.21, "RPBE": 1.04}}, "migration barrier in all three dimensions, eV": {"static": {"r²SCAN": 2.58, "r²SCAN+rVV10": 2.62, "PBEsol": 2.23, "RPBE": 2.08}, "with zero-point energies": {"r²SCAN": 2.55, "r²SCAN+rVV10": 2.59, "PBEsol": 2.2, "RPBE": 2.05}}, "agreement": "r²SCAN, r²SCAN+rVV10, PBEsol and RPBE put the lowest static barrier from 1.07 to 1.42 eV, a spread of 25% of r²SCAN's value.", "diffusivity in the fastest direction": {"direction, in r²SCAN at 400 °C": "within the (0 0 1) plane", "log₁₀ D, with D in m²/s": {"100 °C": {"r²SCAN": -24.8, "r²SCAN+rVV10": -25.3, "PBEsol": -22.9, "RPBE": -20.6}, "400 °C": {"r²SCAN": -16.5, "r²SCAN+rVV10": -16.8, "PBEsol": -15.4, "RPBE": -14.2}, "800 °C": {"r²SCAN": -12.7, "r²SCAN+rVV10": -12.8, "PBEsol": -12.0, "RPBE": -11.2}}, "activation energy at 400 °C, eV": {"r²SCAN": 1.38, "r²SCAN+rVV10": 1.41, "PBEsol": 1.24, "RPBE": 1.07}, "log₁₀ D₀ at 400 °C, with D₀ in m²/s": {"r²SCAN": -6.2, "r²SCAN+rVV10": -6.2, "PBEsol": -6.2, "RPBE": -6.2}}, "diffusivity in the slowest direction": {"direction, in r²SCAN at 400 °C": "along [0 0 1]", "log₁₀ D, with D in m²/s": {"100 °C": {"r²SCAN": -40.1, "r²SCAN+rVV10": -40.7, "PBEsol": -35.5, "RPBE": -33.5}, "400 °C": {"r²SCAN": -24.7, "r²SCAN+rVV10": -25.0, "PBEsol": -22.1, "RPBE": -21.0}, "800 °C": {"r²SCAN": -17.5, "r²SCAN+rVV10": -17.7, "PBEsol": -15.9, "RPBE": -15.3}}, "activation energy at 400 °C, eV": {"r²SCAN": 2.56, "r²SCAN+rVV10": 2.61, "PBEsol": 2.22, "RPBE": 2.07}, "log₁₀ D₀ at 400 °C, with D₀ in m²/s": {"r²SCAN": -5.5, "r²SCAN+rVV10": -5.5, "PBEsol": -5.5, "RPBE": -5.6}}, "log₁₀ of the permeability in the fastest direction, in atoms m⁻¹ s⁻¹": {"under N₂": {"100 °C": {"r²SCAN": -6.2, "r²SCAN+rVV10": -4.9, "PBEsol": -2.3, "RPBE": -9.0}, "400 °C": {"r²SCAN": 4.4, "r²SCAN+rVV10": 5.2, "PBEsol": 6.6, "RPBE": 2.9}, "800 °C": {"r²SCAN": 9.4, "r²SCAN+rVV10": 9.9, "PBEsol": 10.8, "RPBE": 8.5}}, "under NH₃ and H₂": {"100 °C": {"r²SCAN": -9.5, "r²SCAN+rVV10": -8.2, "PBEsol": -8.9, "RPBE": -10.1}, "400 °C": {"r²SCAN": 5.2, "r²SCAN+rVV10": 5.9, "PBEsol": 5.5, "RPBE": 4.8}, "800 °C": {"r²SCAN": 12.2, "r²SCAN+rVV10": 12.6, "PBEsol": 12.4, "RPBE": 12.0}}}}, "the lowest form, in r²SCAN": {"form": "The guest lies 1.54 Å from the nearest site, which is one of Al.", "guest's nearest atoms' distances, Å": {"Al": [1.85, 1.85], "Ru": [2.15, 2.15, 2.15, 2.15]}, "guest's Bader charge, e": -1.72, "guest's Bader volume, Å³": 9.9, "quanta of the guest's vibrations, meV": [64, 65, 88], "relaxation volume, Å³": 6.6, "strain energy of the fixed cell, eV": 0.02, "atoms around the guest (x y z from it, Å)": "Al 0.00 1.85 0.00; Al 0.00 -1.85 0.00; Ru -1.52 0.00 -1.52; Ru 1.52 0.00 -1.52; Ru -1.52 0.00 1.52; Ru 1.52 0.00 1.52; Al 0.00 1.60 -2.81; Al 0.00 -1.60 -2.81; Al 0.00 1.60 2.81; Al 0.00 -1.60 2.81; Al -3.08 1.57 0.00; Al 3.08 1.57 0.00; Al -3.08 -1.57 0.00; Al 3.08 -1.57 0.00"}, "the highest saddle for travel within the (0 0 1) plane, in r²SCAN": {"on a hop in which": "the guest moves 1.53 Å", "form": "The guest lies 1.51 Å from the nearest site, which is one of Al.", "guest's nearest atoms' distances, Å": {"Al": [1.79, 1.88, 1.88], "Ru": [1.97]}, "guest's Bader charge, e": -2.11, "guest's Bader volume, Å³": 12.2, "quanta of the guest's vibrations across the path, meV": [66, 93], "relaxation volume, Å³": 9.6, "strain energy of the fixed cell, eV": 0.03, "atoms around the guest (x y z from it, Å)": "Al -0.47 0.00 1.73; Al 1.02 1.57 -0.19; Al 1.02 -1.57 -0.19; Ru -0.68 0.00 -1.84; Al -2.00 1.53 -0.18; Al -2.00 -1.53 -0.18; Al 2.58 0.00 1.50; Ru 2.58 0.00 -1.50; Ru 1.07 -1.57 2.79; Ru 1.07 1.57 2.79; Ru -0.51 -3.07 -1.45; Ru -0.51 3.07 -1.45; Al -0.49 -3.07 1.46; Al -0.49 3.07 1.46"}, "the highest saddle for travel in all three dimensions, in r²SCAN": {"on a hop in which": "the guest moves 1.46 Å", "form": "The guest lies 1.63 Å from the nearest site, which is one of Ru.", "guest's nearest atoms' distances, Å": {"Ru": [1.87, 1.87], "Al": [1.9, 1.9]}, "guest's Bader charge, e": -1.74, "guest's Bader volume, Å³": 10.8, "quanta of the guest's vibrations across the path, meV": [58, 99], "relaxation volume, Å³": 12.2, "strain energy of the fixed cell, eV": 0.05, "atoms around the guest (x y z from it, Å)": "Ru -1.80 0.00 0.52; Ru 1.80 0.00 0.52; Al 0.00 1.73 -0.79; Al 0.00 -1.73 -0.79; Al 0.00 1.60 2.06; Al 0.00 -1.60 2.06; Al -1.59 0.00 -2.34; Al 1.59 0.00 -2.34; Ru -1.57 3.07 0.55; Ru 1.57 3.07 0.55; Ru -1.57 -3.07 0.55; Ru 1.57 -3.07 0.55"}, "path": {"about": "These hops can be repeated without end, with any steps between forms that differ by under 0.35 Å, which are taken to have no barrier and aren't listed. Energies here are r²SCAN's with the quicker settings, which can be 0.1 eV or more off, over form A, which is the lowest. A form with no energy wasn't fully relaxed in DFT, and its shape may be a learned potential's. A is in none of these hops, so the barrier includes their forms' height over it, and reaching them from A may cost more.", "forms": {"A": {"energy, eV": 0.0, "form": "The guest lies 1.54 Å from the nearest site, which is one of Al.", "guest's nearest atoms' distances, Å": {"Al": [1.85, 1.85], "Ru": [2.15, 2.15, 2.15, 2.15]}}, "B": {"energy, eV": null, "form": "The guest lies 1.55 Å from the nearest site, which is one of Al.", "guest's nearest atoms' distances, Å": {"Al": [1.83, 1.83, 2.03, 2.03], "Ru": [2.1, 2.1]}}, "C": {"energy, eV": null, "form": "The guest lies 1.37 Å from the nearest site, which is one of Al.", "guest's nearest atoms' distances, Å": {"Al": [1.76, 2.04, 2.05, 2.05, 2.05], "Ru": [1.99]}}}, "hops": [{"from": "B", "to": "C", "in which": "the guest moves 1.53 Å", "top, eV": 1.46}, {"from": "C", "to": "B", "in which": "the guest moves 1.53 Å", "top, eV": 1.46}]}, "run_times": ["a perfect crystal, relaxed in r²SCAN in VASP, 4 runs (1 to 5 atoms): 50 to 1,360 s each on 32 vCPUs (AMD EPYC).", "a perfect crystal, relaxed in PBEsol in VASP, 3 runs (1 to 5 atoms): 27 to 375 s each on 32 vCPUs (AMD EPYC).", "a perfect crystal, relaxed in RPBE in VASP, 3 runs (1 to 5 atoms): 27 to 685 s each on 32 vCPUs (AMD EPYC).", "a perfect crystal, relaxed in r²SCAN+rVV10 in VASP, 3 runs (1 to 5 atoms): 52 to 811 s each on 32 vCPUs (AMD EPYC, Intel Xeon).", "a reference gas, relaxed in r²SCAN in VASP, with its vibrations, 3 runs (2 to 4 atoms): 197 to 542 s each on 16 vCPUs (AMD EPYC).", "a reference gas, relaxed in PBEsol in VASP, with its vibrations, 3 runs (2 to 4 atoms): 131 to 211 s each on 16 vCPUs (AMD EPYC).", "a reference gas, relaxed in RPBE in VASP, with its vibrations, 3 runs (2 to 4 atoms): 90 to 210 s each on 16 vCPUs (AMD EPYC).", "a reference gas, relaxed in r²SCAN+rVV10 in VASP, with its vibrations, 3 runs (2 to 4 atoms): 550 to 1,448 s each on 16 vCPUs (AMD EPYC).", "single points in r²SCAN and r²SCAN+rVV10 in VASP, with Bader charges by critic2, and r²SCAN's levels on the fine mesh, 5 runs (125 to 126 atoms): 3,162 to 7,654 s each on 32 vCPUs (AMD EPYC, Intel Xeon).", "a PBEsol single point in VASP, on the coarse mesh, 5 runs (125 to 126 atoms): 729 to 946 s each on 16 vCPUs (AMD EPYC, Intel Xeon).", "a RPBE single point in VASP, on the coarse mesh, 5 runs (125 to 126 atoms): 722 to 1,156 s each on 16 vCPUs (AMD EPYC, Intel Xeon).", "a search for forms and paths with the learned potential PET-MAD-S 1.6, which only proposes structures (126 atoms): 908 s on 8 vCPUs (AMD EPYC).", "a search for forms and paths with the learned potential PET-OMat-S 1.0, which only proposes structures (126 atoms): 604 s on 8 vCPUs (AMD EPYC).", "the choice of the next runs, with any further paths from the learned potential PET-MAD-S 1.6, 4 runs: 1 to 3 s each on 4 vCPUs (AMD EPYC, Intel Xeon).", "a r²SCAN single point in VASP, to screen a proposed structure, 14 runs (126 atoms): 486 to 1,234 s each on 16 vCPUs (AMD EPYC, Intel Xeon).", "a r²SCAN relaxation in VASP, with the guest's force constants (126 atoms): 2,679 s on 32 vCPUs (AMD EPYC).", "a r²SCAN search for a saddle in VASP, with the guest's force constants and a descent to its ends, 3 runs (126 atoms): 3,694 to 6,799 s each on 32 vCPUs (AMD EPYC).", "PBEsol single points in VASP, with and without spin, 2 runs (126 atoms): 1,284 to 1,752 s each on 16 vCPUs (AMD EPYC, Intel Xeon)."]}